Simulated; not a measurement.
{"formula": "CaLaFeO4", "space_group": "I4mm", "property": "electric field gradients and quadrupole couplings", "method": {"name": "r²SCAN+U (U = 2.5 eV on Fe)", "program": "dft", "known_error": "In our tests on 74 crystals, none a known magnet or with a U, 83 quadrupole couplings lay typically 10% from the measured ones, but small ones can be far off, and in four salts with nearly degenerate d orbitals Fe's Mössbauer splittings were mostly 1.6 to 3 times too large."}, "notes": ["The gradients are for atoms at rest. Vzz is the tensor's principal value of largest size. A coupling is the size of eQVzz/h, for the isotope's tabulated quadrupole moment Q (Stone, IAEA, INDC(NDS)-0833, 2021). A site's number counts its element's sites in the structure's order.", "The gradients are those of the magnetic state, whose order, uneven filling of the orbitals or slight distortion can give a site a gradient or an asymmetry that the structure's symmetry forbids. Where it makes a site's atoms differ, the largest is given. An NQR line leaves out the hyperfine field of that order, which would split it.", "The remaining notes are on the crystal's structure and ground state.", "In our tests on oxides, the gap in r²SCAN with a U missed measured ones by 0.5 eV on average, and was about as often too wide as too narrow.", "r²SCAN+U can choose the wrong magnetic order, or give one to a crystal that really has none."], "values": {"sites": {"Ca": {"Vzz_1e21_V_per_m2": -3.72, "asymmetry": 0.0, "isotope": "43Ca", "quadrupole_coupling_size_MHz": 3.67, "highest_NQR_line_MHz": 0.786}, "La": {"Vzz_1e21_V_per_m2": -14.9, "asymmetry": 0.0, "Vzz_axis": "along c (towards a neighbouring O)", "isotope": "139La", "quadrupole_coupling_size_MHz": 74.3, "highest_NQR_line_MHz": 15.9}, "Fe": {"Vzz_1e21_V_per_m2": 6.34, "asymmetry": 0.0}, "O1": {"Vzz_1e21_V_per_m2": 0.148, "asymmetry": 0.02, "isotope": "17O", "quadrupole_coupling_size_MHz": 0.092, "highest_NQR_line_MHz": 0.028}, "O2": {"Vzz_1e21_V_per_m2": -0.7, "asymmetry": 0.0, "isotope": "17O", "quadrupole_coupling_size_MHz": 0.435, "highest_NQR_line_MHz": 0.131}, "O3": {"Vzz_1e21_V_per_m2": 3.11, "asymmetry": 0.45, "isotope": "17O", "quadrupole_coupling_size_MHz": 1.92, "highest_NQR_line_MHz": 0.557}}}, "structure": {"cell": {"a": 3.84, "c": 12.389}, "sites": [["Ca", "2a", 0, 0, 0], ["La", "2a", 0, 0, 0.2845], ["Fe", "2a", 0, 0, 0.6307], ["O", "2a", 0, 0, 0.4708], ["O", "2a", 0, 0, 0.8172], ["O", "4b", 0, 0.5, 0.144]], "relaxed_in": "r²SCAN+U (U = 2.5 eV on Fe)", "starting_structure": "a calculated one from the Alexandria database"}, "ground_state": {"method": "r²SCAN+U", "program": "dft", "energy_above_hull_meV_per_atom": 61, "magnetic_order": "antiferromagnetic"}, "run_times": {"this_property": ["r²SCAN+U single point with electric field gradients (14 atoms, 200 k-points, spin-polarised): 15 s on 16 vCPUs (AMD EPYC)."]}}